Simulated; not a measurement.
{"formula": "ZnSnP2O7", "space_group": "P-1", "property": "phonon spectrum", "method": {"name": "harmonic phonons by finite displacements in r²SCAN", "program": "The DFT code for the forces and phonopy 4.13 for the interpolation, with our own scripts for the force constants and sums", "known_error": "In our tests of r²SCAN on insulators without moments, the highest optical frequency at Γ, without any longitudinal shift, was typically 1.3% from the measured one (91 crystals) and the entropy at 298 K 1.2% (62), with nine in ten within about 6 and 4%, but one soft polar mode was 30% too low."}, "notes": ["The force constants are from frozen waves at 8 distinct wavevectors, on a superlattice that is at least 13 Å across.", "The LO–TO splitting is from Born charges and ε∞ found by perturbation theory with r²SCAN.", "The optical frequencies at Γ are without the shift of the longitudinal modes.", "The sums over the modes are given whether or not the crystal survives to each temperature, and leave out anharmonicity and thermal expansion.", "An instability between the calculated wavevectors could be missed, as could a weak one to a uniform strain.", "The Debye temperature is that of a Debye spectrum with the same mean frequency, and can lie far from the usual one, which rests on the sound waves.", "Wavevectors q are in the reciprocal axes of the conventional cell.", "The values leave out spin–orbit coupling.", "The remaining notes are on the crystal's structure and ground state.", "The gap in r²SCAN is typically 20 to 30% too narrow, by our tests."], "caution": "Some of these results are doubtful; see the notes after them.", "structure": {"cell": {"a": 6.816, "b": 6.854, "c": 7.269, "alpha": 70.4, "beta": 85.64, "gamma": 73.87}, "sites": [["Zn", "2i", 0.2106, 0.4609, 0.0798], ["Sn", "2i", 0.268, 0.7786, 0.4065], ["P", "2i", 0.1834, 0.3092, 0.7083], ["P", "2i", 0.3653, 0.8359, 0.8269], ["O", "2i", 0.033, 0.28, 0.5862], ["O", "2i", 0.0809, 0.4106, 0.8653], ["O", "2i", 0.2146, 0.834, 0.6846], ["O", "2i", 0.318, 0.0767, 0.8363], ["O", "2i", 0.3329, 0.4303, 0.5905], ["O", "2i", 0.3338, 0.6959, 0.0335], ["O", "2i", 0.413, 0.2179, 0.2352]], "relaxed_in": "r²SCAN", "starting_structure": "a calculated one from the Materials Project"}, "values": {"has_imaginary_modes": false, "highest_frequency_cm-1": 1227, "optical_frequencies_at_gamma_cm-1": [51, 55, 74, 76, 86, 94, 96, 100, 116, 138, 138, 141, 142, 168, 171, 187, 189, 203, 217, 219, 224, 232, 243, 256, 270, 289, 299, 335, 342, 376, 378, 404, 418, 427, 459, 477, 484, 490, 507, 542, 544, 564, 573, 581, 584, 600, 608, 708, 729, 902, 915, 982, 1013, 1014, 1040, 1040, 1054, 1081, 1083, 1104, 1120, 1143, 1146], "highest_longitudinal_frequency_at_gamma_cm-1": 1227, "frequencies_at_zone_boundary_cm-1": {"q = (1/2, 0, 0)": [26, 48, 52, 62, 68, 76, 80, 90, 94, 99, 112, 119, 129, 136, 151, 163, 165, 166, 183, 187, 207, 212, 237, 238, 252, 255, 259, 268, 279, 292, 332, 342, 382, 383, 405, 416, 426, 436, 485, 490, 492, 511, 551, 551, 568, 574, 589, 589, 599, 605, 718, 720, 916, 921, 981, 1013, 1020, 1023, 1044, 1054, 1079, 1087, 1103, 1145, 1169, 1193], "q = (1/2, 1/2, 0)": [27, 34, 56, 57, 68, 71, 82, 92, 98, 107, 114, 121, 129, 129, 147, 149, 155, 168, 177, 180, 198, 221, 231, 234, 243, 255, 259, 265, 302, 312, 326, 335, 382, 382, 412, 421, 425, 430, 484, 497, 507, 520, 544, 547, 556, 568, 586, 587, 601, 613, 710, 726, 913, 929, 994, 1012, 1019, 1034, 1046, 1047, 1081, 1083, 1104, 1132, 1156, 1206], "q = (0, 1/2, 0)": [35, 42, 49, 49, 69, 72, 87, 89, 95, 110, 111, 128, 135, 140, 147, 153, 156, 171, 182, 201, 212, 215, 223, 229, 231, 237, 250, 261, 292, 293, 312, 329, 383, 383, 418, 421, 436, 450, 495, 496, 501, 525, 542, 544, 550, 574, 590, 590, 600, 607, 718, 722, 905, 981, 988, 1016, 1026, 1030, 1054, 1058, 1080, 1085, 1114, 1120, 1137, 1157], "q = (0, 0, 1/2)": [37, 44, 48, 56, 70, 75, 83, 87, 90, 96, 112, 118, 130, 138, 141, 143, 174, 179, 194, 202, 211, 217, 226, 230, 241, 249, 256, 269, 297, 305, 337, 343, 370, 379, 409, 419, 432, 459, 478, 482, 493, 506, 537, 548, 558, 579, 583, 588, 608, 608, 719, 721, 900, 913, 995, 1010, 1018, 1044, 1050, 1053, 1079, 1104, 1124, 1140, 1156, 1170], "q = (1/2, 1/2, 1/2)": [39, 51, 62, 75, 79, 82, 83, 85, 94, 108, 112, 113, 124, 135, 143, 157, 170, 173, 177, 190, 198, 219, 234, 236, 242, 251, 263, 279, 304, 323, 329, 332, 370, 380, 410, 426, 426, 427, 481, 498, 501, 526, 542, 547, 557, 561, 581, 594, 607, 609, 719, 720, 910, 919, 991, 1009, 1018, 1035, 1039, 1052, 1086, 1093, 1114, 1138, 1140, 1218], "q = (1/2, 0, 1/2)": [40, 50, 54, 71, 73, 74, 90, 90, 95, 102, 109, 115, 123, 138, 154, 159, 173, 185, 187, 197, 201, 220, 230, 233, 247, 262, 267, 269, 295, 295, 327, 350, 379, 381, 409, 412, 431, 435, 476, 488, 490, 507, 542, 549, 568, 581, 583, 593, 602, 606, 709, 726, 907, 914, 986, 1009, 1016, 1023, 1047, 1053, 1080, 1093, 1115, 1157, 1170, 1186], "q = (0, 1/2, 1/2)": [47, 48, 64, 66, 74, 84, 87, 93, 96, 102, 114, 121, 136, 139, 146, 154, 173, 177, 192, 202, 210, 216, 219, 227, 228, 241, 260, 265, 296, 298, 320, 336, 375, 384, 414, 424, 438, 444, 477, 503, 511, 515, 541, 544, 560, 561, 590, 594, 603, 606, 711, 727, 899, 944, 1005, 1009, 1025, 1029, 1051, 1051, 1085, 1110, 1119, 1131, 1131, 1168]}, "dispersion_cm-1": {"(ζ, 0, 0)": {"ζ = 0": [0, 0, 0, 52, 55, 74, 79, 86, 94, 97, 100, 116, 138, 138, 141, 149, 169, 171, 187, 189, 210, 217, 222, 232, 243, 247, 264, 270, 299, 299, 339, 343, 376, 379, 405, 418, 427, 459, 482, 486, 490, 507, 544, 559, 564, 574, 584, 585, 600, 608, 712, 729, 915, 916, 984, 1013, 1017, 1040, 1044, 1054, 1083, 1085, 1104, 1139, 1143, 1205], "ζ = 1/4*": [17, 33, 49, 55, 58, 77, 82, 89, 90, 97, 108, 117, 126, 136, 148, 157, 167, 170, 181, 189, 209, 219, 226, 237, 247, 252, 262, 268, 288, 297, 335, 342, 378, 383, 403, 417, 426, 449, 483, 488, 492, 509, 548, 553, 567, 574, 586, 587, 599, 606, 714, 726, 915, 919, 982, 1013, 1019, 1031, 1046, 1054, 1080, 1087, 1103, 1144, 1153, 1201], "ζ = 1/2": [26, 48, 52, 62, 68, 76, 80, 90, 94, 99, 112, 119, 129, 136, 151, 163, 165, 166, 183, 187, 207, 212, 237, 238, 252, 255, 259, 268, 279, 292, 332, 342, 382, 383, 405, 416, 426, 436, 485, 490, 492, 511, 551, 551, 568, 574, 589, 589, 599, 605, 718, 720, 916, 921, 981, 1013, 1020, 1023, 1044, 1054, 1079, 1087, 1103, 1145, 1169, 1193]}, "(0, ζ, 0)": {"ζ = 0": [0, 0, 0, 51, 55, 74, 82, 86, 94, 97, 100, 116, 138, 139, 141, 144, 170, 171, 189, 194, 203, 217, 221, 227, 232, 243, 264, 270, 295, 299, 337, 343, 376, 378, 405, 418, 427, 459, 480, 490, 507, 527, 544, 546, 564, 581, 584, 592, 600, 608, 708, 729, 915, 958, 1012, 1013, 1027, 1040, 1043, 1054, 1083, 1086, 1104, 1125, 1143, 1156], "ζ = 1/4*": [26, 34, 46, 57, 66, 71, 83, 88, 90, 99, 107, 124, 126, 138, 146, 150, 166, 172, 185, 196, 205, 217, 219, 225, 230, 247, 259, 265, 291, 300, 323, 333, 379, 382, 411, 422, 430, 458, 484, 494, 505, 528, 543, 544, 557, 578, 588, 591, 599, 608, 711, 727, 909, 967, 1003, 1015, 1028, 1031, 1051, 1055, 1081, 1084, 1109, 1123, 1140, 1156], "ζ = 1/2": [35, 42, 49, 49, 69, 72, 87, 89, 95, 110, 111, 128, 135, 140, 147, 153, 156, 171, 182, 201, 212, 215, 223, 229, 231, 237, 250, 261, 292, 293, 312, 329, 383, 383, 418, 421, 436, 450, 495, 496, 501, 525, 542, 544, 550, 574, 590, 590, 600, 607, 718, 722, 905, 981, 988, 1016, 1026, 1030, 1054, 1058, 1080, 1085, 1114, 1120, 1137, 1157]}, "(0, 0, ζ)": {"ζ = 0": [0, 0, 0, 51, 55, 74, 77, 86, 94, 96, 100, 116, 138, 141, 142, 144, 170, 171, 189, 202, 217, 217, 223, 232, 233, 243, 262, 270, 293, 299, 336, 343, 376, 379, 404, 418, 427, 462, 479, 486, 490, 507, 542, 544, 564, 578, 584, 586, 606, 608, 712, 729, 902, 915, 998, 1013, 1015, 1040, 1045, 1054, 1083, 1104, 1120, 1141, 1143, 1176], "ζ = 1/4*": [19, 30, 41, 49, 69, 78, 79, 87, 89, 92, 106, 118, 131, 139, 142, 145, 169, 184, 187, 203, 210, 219, 223, 233, 235, 247, 260, 269, 295, 301, 336, 343, 373, 379, 406, 419, 430, 461, 478, 484, 492, 507, 539, 546, 561, 578, 584, 587, 606, 608, 714, 726, 901, 914, 997, 1011, 1017, 1041, 1048, 1054, 1081, 1104, 1122, 1139, 1149, 1174], "ζ = 1/2": [37, 44, 48, 56, 70, 75, 83, 87, 90, 96, 112, 118, 130, 138, 141, 143, 174, 179, 194, 202, 211, 217, 226, 230, 241, 249, 256, 269, 297, 305, 337, 343, 370, 379, 409, 419, 432, 459, 478, 482, 493, 506, 537, 548, 558, 579, 583, 588, 608, 608, 719, 721, 900, 913, 995, 1010, 1018, 1044, 1050, 1053, 1079, 1104, 1124, 1140, 1156, 1170]}}, "density_of_states": {"bin_width_cm-1": 100, "percent_of_modes": [14, 16, 14, 7, 10, 12, 3, 3, 0, 4, 10, 6, 0]}, "mean_frequency_cm-1": 464, "mean_frequency_by_element_cm-1": {"Zn": 175, "Sn": 114, "P": 633, "O": 507}, "debye_temperature_of_the_mean_frequency_K": 890, "widest_gap_cm-1": 170, "branch_groups": [{"branches": 32, "range_cm-1": [0, 350], "kinetic_energy_percent": {"O": 53, "Sn": 18, "Zn": 17, "P": 11}}, {"branches": 2, "range_cm-1": [370, 386], "kinetic_energy_percent": {"O": 82, "P": 13}}, {"branches": 4, "range_cm-1": [403, 462], "kinetic_energy_percent": {"O": 84, "P": 10}}, {"branches": 4, "range_cm-1": [475, 530], "kinetic_energy_percent": {"O": 81, "P": 17}}, {"branches": 8, "range_cm-1": [537, 613], "kinetic_energy_percent": {"O": 74, "P": 24}}, {"branches": 2, "range_cm-1": [708, 729], "kinetic_energy_percent": {"O": 52, "P": 48}}, {"branches": 8, "range_cm-1": [899, 1060], "kinetic_energy_percent": {"O": 78, "P": 22}}, {"branches": 6, "range_cm-1": [1078, 1227], "kinetic_energy_percent": {"O": 58, "P": 42}}], "zero_point_energy_meV_per_atom": 86.3, "vibrational_free_energy_meV_per_atom": {"50 K": 86, "100 K": 84, "200 K": 73, "298 K": 56, "600 K": -28, "1000 K": -192}, "vibrational_entropy_J_per_K_mol_atoms": {"50 K": 2.3, "100 K": 6.3, "200 K": 13.7, "298 K": 19.7, "600 K": 33.3, "1000 K": 44.9}, "isochoric_heat_capacity_J_per_K_mol_atoms": {"50 K": 3.9, "100 K": 8.0, "200 K": 13.4, "298 K": 16.7, "600 K": 21.7, "1000 K": 23.6}, "isochoric_specific_heat_at_298_K_J_per_g_K": 0.514, "mean_on_site_force_constant_N_per_m": {"Zn": 177, "Sn": 139, "P": 991, "O": 349}, "rms_displacement_along_one_axis_at_298_K_Å": null, "rms_displacement_along_one_axis_at_0_K_Å": {"Zn": 0.049, "Sn": 0.043, "P": 0.044, "O": 0.063}, "rms_displacement_by_axis_at_298_K_Å": null}, "ground_state": {"method": "r²SCAN", "program": "dft", "energy_above_hull_meV_per_atom": 39, "magnetic_order": "none"}, "notes_on_the_results": {"notes": ["The zone's boundary is listed only where a wave doubles the cell. The softest mode there has 42% of its kinetic energy on Sn, 29% on O and 19% on Zn, and moves the atoms mostly along c. O moves furthest.", "In the interpolation, a few waves near zero frequency give 20% of the atoms' mass-weighted mean square displacement when warm. So the displacements at 298 K are unsettled and may be far off, and those at 0 K and the sums at 50 to 200 K are less sure than the rest.", "The dispersion's lines are in the reciprocal axes of the conventional cell, and run from Γ up to the wave that doubles the primitive cell. A point with * is interpolated, which is least sure for the lowest branches, and can make a real mode imaginary. At ζ = 0 the longitudinal modes have their shift for that direction. Here the interpolation may well make the lowest modes too soft.", "The remaining notes are on the crystal's structure and ground state.", "Another structure of this formula, one from the Materials Project in space group P2_1/c, lies 7 meV per atom below the crystal."]}, "run_times": {"this_property": ["r²SCAN single point, 298 runs: from 5 s (22 atoms, 48 k-points) to 63 s (44 atoms, 24 k-points) on 16 vCPUs, summing to 1.8 h.", "r²SCAN DFPT permittivity and Born charges with their ground state (22 atoms, 36 k-points, further k-points of its own for the field's response): 16 s on 16 vCPUs (AMD EPYC).", "phonopy, phonon spectrum and thermal properties from given force constants (22 atoms): 27 s on 4 vCPUs (Intel Xeon).", "phonopy, phonon density of states from given force constants (22 atoms): 11 s on 4 vCPUs (Intel Xeon).", "phonopy, phonon dispersion from given force constants (22 atoms): 2 s on 4 vCPUs (Intel Xeon).", "Together these used 28 vCPU-hours."]}}